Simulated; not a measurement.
{"formula": "Ba2GaSe4", "space_group": "P2_1/c", "property": "relaxed structure and ground state", "method": {"name": "LAK", "program": "VASP 6.6.1", "in_general": "The crystal is relaxed with density functional theory in VASP, a plane-wave PAW code, using LAK, a meta-GGA functional, with spin. DFT starts from a learned potential's guess (PET-MAD or PET-OMat) where that lies near the starting structure, and from the starting structure too where the guess goes far. A few collinear magnetic orders are tried wherever a moment survives, and the relaxation keeps the starting symmetry unless such an order lowers it. All this is at 0 K, for perfectly ordered crystals, without zero-point energy, spin–orbit coupling, a Hubbard U or long-range dispersion forces. VASP gives the energies, forces and stresses, and our own optimiser moves the atoms and the cell, with the stress corrected for the finite cutoff."}, "values": {"volume_Å3_per_atom": 32.4, "density_g_per_cm3": 4.83, "formation_energy_eV_per_atom": -1.646, "band_gap_eV": 1.57, "least_direct_gap_eV": 1.57, "magnetic_order": "none"}, "structure": {"cell": {"a": 13.446, "b": 6.549, "c": 21.311, "beta": 104.78}, "sites": [["Ba", "4e", 0.0296, 0.2325, 0.1862], ["Ba", "4e", 0.1177, 0.2377, 0.462], ["Ba", "4e", 0.3547, 0.7436, 0.4503], ["Ba", "4e", 0.3922, 0.2345, 0.2828], ["Ga", "4e", 0.2, 0.686, 0.5991], ["Ga", "4e", 0.386, 0.1783, 0.5991], ["Se", "4e", 0.084, 0.7261, 0.162], ["Se", "4e", 0.1124, 0.7358, 0.4831], ["Se", "4e", 0.1855, 0.0515, 0.3255], ["Se", "4e", 0.1865, 0.0814, 0.8245], ["Se", "4e", 0.2303, 0.1846, 0.1251], ["Se", "4e", 0.3753, 0.6928, 0.1138], ["Se", "4e", 0.3835, 0.2471, 0.4883], ["Se", "4e", 0.4577, 0.7355, 0.3212]], "relaxed_in": "LAK", "starting_structure": "a calculated one from the Materials Project", "before_relaxation": {"space_group": "P2_1/c", "cell": {"a": 13.436, "b": 6.541, "c": 21.035, "beta": 104.29}, "sites": [["Ba", "4e", 0.0275, 0.2315, 0.1876], ["Ba", "4e", 0.1184, 0.2372, 0.462], ["Ba", "4e", 0.3542, 0.7432, 0.4515], ["Ba", "4e", 0.3932, 0.235, 0.2838], ["Ga", "4e", 0.1965, 0.6831, 0.5998], ["Ga", "4e", 0.3849, 0.1769, 0.5982], ["Se", "4e", 0.0793, 0.7272, 0.1644], ["Se", "4e", 0.1108, 0.735, 0.4827], ["Se", "4e", 0.1867, 0.0503, 0.3258], ["Se", "4e", 0.1879, 0.0802, 0.8251], ["Se", "4e", 0.2286, 0.1868, 0.1258], ["Se", "4e", 0.3726, 0.693, 0.1157], ["Se", "4e", 0.3837, 0.2453, 0.4857], ["Se", "4e", 0.4579, 0.7362, 0.3218]]}}, "notes_on_the_results": {"notes": ["Relaxed Ba₂GaSe₄: space group P2_1/c, 56 atoms in the primitive cell, 32.40 Å³ per atom, 4.83 g/cm³", "Neighbours: Ba1 has 9 Se at 3.30 to 3.91 Å. Ba2 has 8 Se at 3.27 to 3.58 Å. Ba3 has 8 Se at 3.35 to 3.71 Å [BaSe₈ triangular dodecahedron]. Ba4 has 7 Se at 3.34 to 3.52 Å. Ga1 and Ga2 have 4 Se at 2.37 to 2.50 Å [GaSe₄ tetrahedron, angles 101 to 127°]. Se1 has 1 Ga at 2.37 Å and 4 Ba (3 at 3.27 to 3.46 and 1 at 3.91 Å). Se2 has 1 Ga at 2.47 Å and 5 Ba at 3.30 to 3.63 Å. Se3 and Se4 have 1 Se at 2.40 Å and 5 Ba at 3.34 to 3.71 Å. Se5 has 2 Ga at 2.47 and 2.50 Å (114° apart) and 3 Ba (1 at 3.30, 1 at 3.46 and 1 at 3.52 Å). Se6 has 2 Ga at 2.43 and 2.46 Å (113° apart) and 2 Ba at 3.35 and 3.45 Å. Se7 and Se8 have 1 Ga at 2.40 to 2.41 Å and 4 Ba at 3.35 to 3.47 Å. The shortest Ba–Ga distance is 3.92 Å.", "Formation energy: −1.646 eV per atom, from bcc Ba (space group Im-3m), α-Ga (space group Cmce) and trigonal Se (space group P3_121).", "Magnetism: no moments survive from a start with parallel spins.", "Band gap (LAK): 1.57 eV, direct, at the zone-boundary point k = (0, 0.5, 0). Here k is in the reciprocal axes of the conventional cell."]}, "run_times": {"this_calculation": ["The learned potential PET-MAD, first guess at the structure, which DFT may not use (56 atoms): 14 s on 4 vCPUs (AMD EPYC).", "VASP, LAK single point, 2 runs (56 atoms): 25 min (4 k-points, spin-polarised, light settings) and 58 min (12 k-points) on 16 vCPUs.", "The learned potential PET-OMat, finite-difference Hessian to precondition DFT's relaxation (56 atoms): 16 s on 4 vCPUs (Intel Xeon).", "VASP, LAK relaxation (56 atoms, 4 k-points, 15 steps): 1.7 h on 32 vCPUs (AMD EPYC).", "VASP, LAK single point with band energies (56 atoms, 6 k-points, bands at 84 k-points): 3.0 h on 16 vCPUs (AMD EPYC).", "Together these used 126 vCPU-hours."]}}